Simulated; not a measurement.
{"formula": "WMo3Se2S6", "space_group": "P-6m2", "property": "electric field gradients and quadrupole couplings", "method": {"name": "r²SCAN+rVV10", "program": "dft", "known_error": "In our tests on 74 crystals, 83 quadrupole couplings of various elements lay typically 10% from the measured ones, and within 25% four times in five, though small ones can be far off."}, "notes": ["The gradients are for atoms at rest. Vzz is the tensor's principal value of largest size. A coupling is the size of eQVzz/h, for the isotope's tabulated quadrupole moment Q (Stone, IAEA, INDC(NDS)-0833, 2021). A site's number counts its element's sites in the structure's order.", "Spin–orbit coupling is left out, which can move the gradients at and beside W. In our tests it moved some heavy elements' by next to nothing, and Bi's in Bi₂Se₃ by over half.", "We haven't compared a gradient at W with measurement, so the known error doesn't cover it."], "caution": "The crystal's structure or ground state is in some doubt; see the notes after the results.", "structure": {"cell": {"a": 3.203, "c": 25.239}, "sites": [["W", "1a", 0, 0, 0], ["Mo", "1b", 0, 0, 0.5], ["Mo", "2h", "1/3", "2/3", 0.2459], ["Se", "2h", "1/3", "2/3", 0.4329], ["S", "2g", 0, 0, 0.1846], ["S", "2g", 0, 0, 0.3072], ["S", "2h", "1/3", "2/3", 0.0615]], "relaxed_in": "r²SCAN+rVV10", "starting_structure": "a calculated one from the Alexandria database"}, "values": {"sites": {"W": {"Vzz_1e21_V_per_m2": -18.4, "asymmetry": 0.0}, "Mo1": {"Vzz_1e21_V_per_m2": -5.34, "asymmetry": 0.0, "isotope": "95Mo", "quadrupole_coupling_size_MHz": 2.84, "highest_NQR_line_MHz": 0.852}, "Mo2": {"Vzz_1e21_V_per_m2": -8.14, "asymmetry": 0.0, "isotope": "95Mo", "quadrupole_coupling_size_MHz": 4.33, "highest_NQR_line_MHz": 1.3}, "Se": {"Vzz_1e21_V_per_m2": -9.64, "asymmetry": 0.0}, "S1": {"Vzz_1e21_V_per_m2": -5.7, "asymmetry": 0.0, "Vzz_axis": "along c", "isotope": "33S", "quadrupole_coupling_size_MHz": 9.56, "highest_NQR_line_MHz": 4.78}, "S2": {"Vzz_1e21_V_per_m2": -5.6, "asymmetry": 0.0, "Vzz_axis": "along c", "isotope": "33S", "quadrupole_coupling_size_MHz": 9.39, "highest_NQR_line_MHz": 4.7}, "S3": {"Vzz_1e21_V_per_m2": -5.0, "asymmetry": 0.0, "Vzz_axis": "along c", "isotope": "33S", "quadrupole_coupling_size_MHz": 8.38, "highest_NQR_line_MHz": 4.19}}}, "ground_state": {"method": "r²SCAN+rVV10", "program": "dft", "energy_above_hull_meV_per_atom": 10, "magnetic_order": "none"}, "notes_on_the_results": {"notes": ["By Löwdin's projections, S1's p orbital along the axis of Vzz holds 1.55 electrons, and the two across it 1.39 each on average; S2's p orbital along the axis of Vzz holds 1.55 electrons, and the two across it 1.39 each on average; S3's p orbital along the axis of Vzz holds 1.55 electrons, and the two across it 1.40 each on average. These counts move charge from anions to cations, so they compare only between sites with like neighbours, and to about 0.03 electron. In our tests an imbalance of under 0.2 electron followed the gradient poorly.", "The remaining notes are on the crystal's structure and ground state.", "The crystal's relaxation began in space group P3m1 with 12 atoms in the primitive cell, and ended within 0.03 Å of the higher symmetry of space group P-6m2.", "At its size, the gap in r²SCAN+rVV10 is typically 20 to 40% too narrow, by our tests, and can be under half the real one."]}, "run_times": {"this_property": ["r²SCAN+rVV10 single point with electric field gradients (12 atoms, 225 k-points): 35 s on 4 vCPUs (AMD EPYC).", "r²SCAN+rVV10 single point (12 atoms, 225 k-points): 42 s on 4 vCPUs (AMD EPYC).", "Together these used 5.1 vCPU-minutes."]}}